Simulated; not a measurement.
{"reaction": "Zr(OMe)4(thf) → Zr(OMe)4 + THF", "what": "Loss of thf from tetramethoxo(tetrahydrofuran)zirconium as a neutral molecule, in the gas", "ligands": {"OMe": "methoxo", "thf": "tetrahydrofuran"}, "about": "Each species is calculated as one uncharged molecule in vacuum, in its lowest form found, whatever its form in a real solid, liquid or vapour. Molecules are chosen to fill series, and some have never been made.", "series": ["Loss of thf from M(OMe)4(thf) as a neutral molecule, in the gas", "Loss of L from Zr(OMe)4L as a neutral molecule, in the gas", "Loss of thf from Zr(thf)Z4 as a neutral molecule, in the gas"], "method": {"program": "The DFT code, in Gaussian basis sets, with all electrons and scalar relativity (X2C).", "structures": "Shapes, conformers and spins were searched with the learned potential OrbMol-v2. The lowest few of each spin were then relaxed in PBE0-D3(BJ), which also gave the harmonic vibrations. That used x2c-TZVPPall on C and H, and the energies' basis on other atoms.", "energies": "Single points on those structures, each with a search for lower electronic states, in x2c-TZVPPall (quadruple zeta from K on) with added diffuse functions, and with no counterpoise correction. Open shells are unrestricted, and so is a singlet where that lowers it. Each species has the spin that is lowest in ωB97M-V, which is the main method. ωB97M(2) is a double hybrid.", "CCSD(T)": "On restricted Hartree–Fock orbitals, in x2c-TZVPPall, plus MP2's change on going to x2c-QZVPPall with added diffuse functions. Hf to Hg instead have cc-pwCVTZ-PP and cc-pwCVQZ-PP, with core potentials. The valence is correlated, with any shells just under it, and the rest is frozen. It isn't extrapolated to a complete basis.", "thermal_terms": "An ideal gas at 1 bar, of rigid rotors with PBE0-D3(BJ)'s unscaled harmonic vibrations. The entropy of modes under about 100 cm⁻¹ is damped by Grimme's formula. Only one conformer counts, so entropies and free energies of floppy molecules are rough. All the methods share these terms, and the spin–orbit shift.", "charges_and_bond_orders": "Intrinsic charges and spin populations come from the DFT code's own form of intrinsic atomic orbitals, and bond orders are Wiberg–Mayer indices in similar orbitals.", "spin_orbit_coupling": "Its shift is that of self-consistent two-component PBE0, in a triple-zeta basis with spin–orbit core potentials on heavy atoms. A light degenerate radical has its first-order lowering instead, and a free F, Cl or Br atom has its hydride's shift plus that lowering (an atom's from the DFT code's built-in PBE atom)."}, "check_against_measurements": "This reaction counts as unchecked, as the check had too few cases like it. On 25 measured binding enthalpies of neutral ligands (mostly CO on transition metals, and amines and ethers on group 13), ωB97M-V is off by a mean of 13 kJ/mol (12%), and misses the marks that were set beforehand.", "check_of_the_search": "Of 139 random reactions that were searched again, with 2.5 times the effort and other random starts, 0 of 263 species and 2 of 32 saddles came out over 4 kJ/mol lower. The largest fall in a barrier was 41 kJ/mol (13%). The reaction enthalpies moved by a mean of 0.1 kJ/mol (0.04%). That leaves out 1 whose repeat hadn't ended.", "products_less_reactants": {"enthalpy_at_298_K_kJ_per_mol": {"ωB97M-V": 52.9, "PBE0-D3(BJ)": 43.7, "r²SCAN-D4": 50.4, "ωB97M(2)": 51.6, "CCSD(T)": 55.0}, "agreement": "The 5 values agree on its sign. They span 11 kJ/mol, or 21% of ωB97M-V's.", "its_parts_kJ_per_mol": {"ωB97M-V electronic energy": 58.6, "spin–orbit shift": 0.0, "PBE0-D3(BJ) zero-point energy": -5.3, "heating to 298 K": -0.4}, "PBE0-D3(BJ)_entropy_at_298_K_J_per_mol_K": 160, "ωB97M-V_Gibbs_energy_at_1_bar_kJ_per_mol": {"298 K": 5, "500 K": -29, "700 K": -61}, "D3(BJ)_dispersion's_part_of_PBE0's_value_kJ_per_mol": 25.4}, "the_broken_bond_in_PBE0-D3(BJ)": {"ligand": "thf", "distances_Å": {"Zr–O": 2.436}, "bond_order": 0.2, "relaxed_force_constant_N_per_m": 44, "ligand's_intrinsic_charge_e": 0.11, "ligand's_Bader_charge_e": 0.03, "electronic_energy_to_part_the_unrelaxed_fragments_kJ_per_mol": 84, "their_relaxation_afterwards_kJ_per_mol": {"the rest": -33, "the ligand": -2}}, "ceilings_on_the_rate": {"method": "A rough ceiling, as no path was searched: the equilibrium constant, times the rate at which the two products would rejoin if every collision of hard spheres 5 Å across did so, and at most kT/h. A barrier to rejoining, a change of spin or the need to line up makes the real rate lower, perhaps by powers of ten. It's the forward rate alone, in the high-pressure limit, so a small molecule at a reactor's pressure can be far slower, and a surface far faster. The rates aren't checked against measurements, and an error of 10 kJ/mol changes one 8-fold at 300 °C. The methods share their entropies, whose error can be tenfold too, and isn't in the spread.", "200 °C": {"log10_of_the_rate_per_s": {"ωB97M-V": 12.4, "PBE0-D3(BJ)": 13.0, "r²SCAN-D4": 12.7, "ωB97M(2)": 12.5, "CCSD(T)": 12.1}, "spread_across_methods_in_powers_of_ten": 0.9, "at the cap that kT/h sets": ["PBE0-D3(BJ)"], "in_ωB97M-V": {"set_by": "the products' parting", "ΔH_kJ_per_mol": 50, "log10_of_the_prefactor_of_exp(−ΔH/RT)_per_s": 17.9}}, "300 °C": "In every method it's at the cap that kT/h sets, 10^13.1 per s, so the energies don't limit it.", "400 °C": "In every method it's at the cap that kT/h sets, 10^13.1 per s, so the energies don't limit it."}, "species": [{"species": "Zr(OMe)4(thf)", "name": "tetramethoxo(tetrahydrofuran)zirconium", "formula": "C8H20O5Zr", "spin": "singlet", "starts_relaxed": {"by the learned potential": 56, "by DFT, until clearly higher": 3}, "in_PBE0-D3(BJ)": {"bonds_to_the_centre": [{"ligand": "OMe", "count": 1, "distances_Å": {"Zr–O": 1.925}, "bond_order": 0.99, "relaxed_force_constant_N_per_m": 358, "ligand's_intrinsic_charge_e": -0.37}, {"ligand": "OMe", "count": 2, "distances_Å": {"Zr–O": 1.966}, "bond_order": 0.85, "relaxed_force_constant_N_per_m": 253, "ligand's_intrinsic_charge_e": -0.45}, {"ligand": "OMe", "count": 1, "distances_Å": {"Zr–O": 1.95}, "bond_order": 0.89, "relaxed_force_constant_N_per_m": 290, "ligand's_intrinsic_charge_e": -0.43}, {"ligand": "thf", "count": 1, "distances_Å": {"Zr–O": 2.436}, "bond_order": 0.2, "relaxed_force_constant_N_per_m": 44, "ligand's_intrinsic_charge_e": 0.11}], "angles_degrees": {"O–Zr–O": [79, 81, 99, 100, 102, 114, 116, 121, 178]}, "centre's_charge_e": {"intrinsic": 1.61, "Bader": 2.66}, "dipole_moment_D": 2.34, "highest_filled_level_eV": -7.14, "orbital_gap_eV": 6.87, "zero_point_energy_kJ_per_mol": 745.9, "entropy_at_298_K_J_per_mol_K": 661, "strongest_harmonic_infrared_bands_[cm⁻¹,km/mol]": [[516, 337], [1171, 424], [1191, 492], [1206, 538], [2984, 400]], "atoms_Å": "Zr 0.000 0.000 0.000; C -3.210 -0.748 0.034; O -1.891 -0.342 0.110; H -3.839 0.043 -0.390; H -3.603 -0.992 1.028; H -3.313 -1.637 -0.598; C -0.145 -0.128 3.188; O 0.416 -0.030 1.921; H -1.233 -0.258 3.141; H 0.274 -0.981 3.733; H 0.058 0.776 3.776; C 1.466 -2.405 -1.652; O 0.604 -1.435 -1.175; H 2.464 -2.310 -1.206; H 1.575 -2.330 -2.741; H 1.093 -3.411 -1.424; C -0.789 2.838 -1.296; O -0.024 1.777 -0.838; H -1.856 2.689 -1.092; H -0.485 3.776 -0.815; H -0.671 2.968 -2.379; C 3.189 2.362 -1.168; C 3.070 2.628 0.342; C 3.048 1.233 0.942; O 2.397 0.434 -0.046; C 2.936 0.859 -1.302; H 4.174 2.624 -1.554; H 2.445 2.932 -1.721; H 2.133 3.137 0.562; H 3.890 3.230 0.735; H 4.061 0.842 1.092; H 2.479 1.132 1.862; H 2.217 0.598 -2.075; H 3.865 0.307 -1.478"}}, {"species": "Zr(OMe)4", "name": "tetramethoxozirconium", "formula": "C4H12O4Zr", "spin": "singlet", "starts_relaxed": {"by the learned potential": 32, "by DFT, until clearly higher": 1}, "in_PBE0-D3(BJ)": {"bonds_to_the_centre": [{"ligand": "OMe", "count": 4, "distances_Å": {"Zr–O": 1.925}, "bond_order": 0.95, "relaxed_force_constant_N_per_m": 377, "ligand's_intrinsic_charge_e": -0.4}], "angles_degrees": {"O–Zr–O": [109, 110]}, "centre's_charge_e": {"intrinsic": 1.61, "Bader": 2.65}, "dipole_moment_D": 0.03, "highest_filled_level_eV": -7.53, "orbital_gap_eV": 7.26, "zero_point_energy_kJ_per_mol": 433.3, "entropy_at_298_K_J_per_mol_K": 524, "strongest_harmonic_infrared_bands_[cm⁻¹,km/mol]": [[217, 103], [521, 440], [1214, 2109], [3001, 506], [3067, 322]], "atoms_Å": "Zr 0.000 0.000 0.000; C -1.742 -0.353 2.793; O -1.010 -0.211 1.626; H -2.672 -0.900 2.606; H -1.169 -0.903 3.548; H -2.002 0.626 3.211; C -1.536 -1.560 -2.483; O -0.898 -0.911 -1.440; H -0.898 -2.345 -2.902; H -2.468 -2.024 -2.142; H -1.782 -0.857 -3.287; C 3.031 -1.268 0.408; O 1.761 -0.743 0.234; H 3.212 -2.089 -0.294; H 3.156 -1.656 1.424; H 3.796 -0.502 0.240; C 0.242 3.221 -0.722; O 0.145 1.873 -0.421; H 1.284 3.504 -0.905; H -0.339 3.462 -1.619; H -0.137 3.833 0.103"}}, {"species": "THF", "name": "tetrahydrofuran", "formula": "C4H8O", "smiles": "C1CCOC1", "spin": "singlet"}], "run_times": ["search over shapes, conformers and spins, with the learned potential OrbMol-v2, 3 runs (13 to 34 atoms): 16 to 516 s each on 4 vCPUs (AMD EPYC).", "PBE0-D3(BJ) relaxations and vibrations, in the DFT code (34 atoms): 750 s on 16 vCPUs (AMD EPYC).", "single points in four functionals, with PBE0's charges and bond orders, in the DFT code (34 atoms): 268 s on 16 vCPUs (AMD EPYC).", "PBE0-D3(BJ) relaxations and vibrations, in the DFT code (21 atoms): 233 s on 8 vCPUs (AMD EPYC).", "single points in four functionals, with PBE0's charges and bond orders, in the DFT code (21 atoms): 159 s on 8 vCPUs (AMD EPYC).", "PBE0-D3(BJ) relaxations and vibrations, in the DFT code (13 atoms): 22 s on 4 vCPUs (AMD EPYC).", "single points in four functionals, with PBE0's charges and bond orders, in the DFT code (13 atoms): 46 s on 4 vCPUs (AMD EPYC).", "PBE0 single points without and with spin–orbit coupling, in the DFT code (34 atoms): 35 s on 16 vCPUs (AMD EPYC).", "CCSD(T) in a triple-zeta basis, and MP2 in a quadruple-zeta one, in the DFT code (34 atoms): 68 s on one H200.", "PBE0 single points without and with spin–orbit coupling, in the DFT code (21 atoms): 18 s on 8 vCPUs (AMD EPYC).", "CCSD(T) in a triple-zeta basis, and MP2 in a quadruple-zeta one, in the DFT code (21 atoms): 537 s on 32 vCPUs (AMD EPYC).", "PBE0 single points without and with spin–orbit coupling, in the DFT code (13 atoms): 5 s on 4 vCPUs (AMD EPYC).", "CCSD(T) in a triple-zeta basis, and MP2 in a quadruple-zeta one, in the DFT code (13 atoms): 18 s on 16 vCPUs (AMD EPYC).", "PBE0-D3(BJ) single points of the two unrelaxed fragments, in the DFT code (21 atoms): 17 s on 8 vCPUs (AMD EPYC)."]}